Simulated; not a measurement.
{"step": "SiH2I* → SiH2* + I*", "face": "NiSi(010)", "about": "Part of a network of reactions for the thermal atomic layer deposition of NiSi on itself. The slab was cut from the crystal at rev-vdW-DF2's lattice (a = 5.156, b = 3.364, c = 5.600 Å), and is 6.7 Å thick, with its lowest 40% of atoms held and Ni and Si outermost. In rev-vdW-DF2 its surface energy is 16% above that of the lowest face that was tried, (111), at chemical potentials midway between those of the film's equilibria with its two neighbouring solids. In rev-vdW-DF2's tests of this slab with Cl, CO and an adatom, a finer k-mesh than the energies' moved an energy of adsorption by up to 0.01 eV (0.9%), a wider cell (where the site was the same) by 0.05 eV (3.9%), and more held layers by 0.03 eV (2.3%), where the percentages are of those energies' mean size. Large adsorbates in the wide cell also shift the top atoms sideways, by up to 0.5 Å, which those tests don't cover. ", "method": "Plane-wave PAW DFT in our DFT code. rev-vdW-DF2 made the structures and vibrations, from starts that learned potentials proposed, and r²SCAN+rVV10, optB88-vdW and RPBE are single points on those structures. optB88-vdW is close kin to rev-vdW-DF2, so their agreement shows little, and RPBE has no dispersion, so it binds large fragments too weakly. A star marks what is adsorbed. Each fragment is alone in its cell on a clean face, where a film that grows is crowded and rough. Energies are electronic, with no zero-point energy unless they say so. The slab is Ni40Si40, with its lowest 32 atoms held, in a cell of 1.16 nm² by 22.5 Å, with a dipole correction. Its k-mesh is 2×2 shifted for structures and 3×3 shifted for energies, which are extrapolated from a Gaussian smearing of 0.2 eV. Each energy had a search for lower electronic states. rev-vdW-DF2's also tested for a magnet, and the other methods have spin only where it found one. Wavenumbers are with the slab held still, so by the reduced mass the stretch of a bond to one of its atoms is too low, by up to about half where that atom is much the lighter. Reactants and products are each at their lowest found, and apart, from runs that aren't among those timed here. Atoms count as bonded within 1.22 times the sum of their covalent radii plus 0.1 Å, and hollows of different stacking aren't told apart.", "search": "The learned potential PET-MAD began 18 scans and 40 guesses with the bonds half made, and refined the lowest, which it also tried at 24 other places. Another learned potential climbed from 32 copies of the lowest tops. DFT tried 3 of the lowest paths, and a lower one may exist. Moves between sites and conformers are taken to be faster than the step. One calculator jumped between all these structures, which is the likely cause of any warning on its trajectory's energy.", "known_errors": ["Against 15 barriers of small molecules on Ru, Rh, Ir and NiAl, derived from measurements (three are those of functionals that match molecular beams, one of them RPBE), the mean absolute error was 0.41 eV (46% of the mean size) in rev-vdW-DF2, 0.50 (55%) in r²SCAN+rVV10, 0.35 (39%) in optB88-vdW and 0.16 (18%) in RPBE. On average rev-vdW-DF2 put the 7 from the gas 0.56 eV (77%) too low, the 5 splittings on the surface 0.29 eV (31%) too low and the 3 recombinations 0.28 eV (22%) too high. In rev-vdW-DF2, 29 differences between them of over 0.2 eV (0.87 on average) were 58% off, and 86% had the right sign. So rev-vdW-DF2 missed our pass mark (0.2 eV and 25%, with differences under 50% off and 85% right in sign). RPBE met it. Trends between faces are barely tested. No measured case had a halogen, a precursor or a large ligand, or was on Mo or a silicide.", "A random 162 steps were searched again on PET-MAD alone, about three times as hard and from another seed. In rev-vdW-DF2 its top was over 0.1 eV lower (about 14% of a typical barrier) in 24, and that much higher in 11. Only 10 of the lower ones were converged saddles that lead to the products, and those were at most 0.5 eV lower.", "As a test of the program alone, VASP made r²SCAN+rVV10 single points on the same structures for 1099 steps of smaller fragments without spin. Its barriers differed from our DFT code's by a mean 0.004 eV (0.6% of their mean size), and by at most 0.03."], "outcome": "The top is a saddle that was converged on DFT's forces, with a negative curvature along its mode. DFT relaxations from its two sides gave the structures before and after it. Those could stop at 0.05 eV/Å, so either may be a shelf and no true minimum.", "top_above_the_reactants_eV": {"r²SCAN+rVV10": 0.11, "optB88-vdW": 0.29, "RPBE": 0.21}, "reaction_energy_eV": {"rev-vdW-DF2": -0.87, "r²SCAN+rVV10": -1.07, "optB88-vdW": -0.76, "RPBE": -0.76, "range": "0.31 eV, 36% of their mean size (0.31 eV without RPBE)", "signs": "agree"}, "rates": {"about": "By transition-state theory, at kT/h over the highest in free energy of the top and the two sides, with no tunnelling, diffusion or count of equivalent paths. Where two fragments meet, a constant is per site, and is to be multiplied by both coverages. The adsorbate's atoms vibrate harmonically on a rigid slab, with imaginary modes and those under 50 cm⁻¹ raised to that, which understates the entropy of what is loosely bound.", "°C": [200, 300, 400], "forward": {"rev-vdW-DF2_zero_point_change_to_the_top_eV": -0.02, "rev-vdW-DF2_prefactor_over_the_top_at_300_°C_per_s": "1.6e+12", "log10_rate_constant_per_s": {"rev-vdW-DF2": [10.3, 10.7, 10.9], "r²SCAN+rVV10": [11.3, 11.5, 11.6], "optB88-vdW": [9.4, 9.9, 10.2], "RPBE": [10.2, 10.6, 10.8], "range": [1.9, 1.6, 1.4], "range_without_RPBE": [1.9, 1.6, 1.4]}}, "backward": {"rev-vdW-DF2_zero_point_change_to_the_top_eV": -0.01, "rev-vdW-DF2_prefactor_over_the_top_at_300_°C_per_s": "4.7e+12", "log10_rate_constant_per_s": {"rev-vdW-DF2": [1.4, 3.4, 4.8], "r²SCAN+rVV10": [0.3, 2.4, 4.0], "optB88-vdW": [1.6, 3.6, 5.0], "RPBE": [2.4, 4.2, 5.5], "range": [2.1, 1.8, 1.5], "range_without_RPBE": [1.3, 1.2, 1.0]}}}, "in_rev-vdW-DF2": {"apart": {"SiH2I*": "Si to 1 Si; I to 1 Ni", "I*": "I to 1 Ni and 2 Si", "SiH2*": "Si to 1 Ni and 2 Si; H to 1 Ni"}, "along_the_path": {"before": {"eV_against_the_top_on_the_structures_mesh": -0.1, "parting_Si1–I4_Å": 2.58, "bonded": "Si to 1 Ni and 1 Si; H to 1 Ni; I to 1 Si"}, "top": {"eV_against_the_top_on_the_structures_mesh": 0.0, "parting_Si1–I4_Å": 2.98, "bonded": "Si to 2 Ni and 1 Si; H to 1 Ni; I to 1 Si"}, "after": {"eV_against_the_top_on_the_structures_mesh": -0.21, "parting_Si1–I4_Å": 3.97, "bonded": "Si to 2 Ni and 1 Si; H to 1 Ni; I to 1 Si"}}, "at_the_top": {"bonds_to_the_slab_Å": {"Si1–Si(s)": [2.22], "Si1–Ni(s)": [2.29, 2.73], "H2–Ni(s)": [1.66], "I4–Si(s)": [2.64]}, "own_bonds_Å": {"Si1–H2": 1.61, "Si1–H3": 1.49, "Si1–I4": 2.98}, "bader_charge_e": -0.4, "bader_charges_e": {"Si1": 1.11, "H2": -0.54, "H3": -0.6, "I4": -0.37}, "work_function_eV": {"clean": 5.01, "with_it": 4.72}, "d_band_centre_of_the_bonded_atoms_when_clean_eV": -1.77, "largest_move_of_a_slab_atom_Å": 0.32, "wavenumbers_cm-1": "103i 32 56 105 188 356 432 459 613 1209 1562 2144", "structure_Å": "Si1 0.00 0.00 1.86; H2 -0.58 1.49 1.71; H3 -0.37 -0.53 3.20; I4 2.37 1.65 2.59; Si(s) 0.85 -0.60 -0.10; Ni(s) -1.35 -1.36 -0.08; Ni(s) -0.89 1.18 0.11; Si(s) 2.95 2.03 0.04"}}, "run_times": ["a search for a fragment's poses with the learned potential PET-MAD (84 atoms): 262 s on 16 vCPUs (Intel Xeon).", "a search for a step's saddles with the learned potential PET-MAD (84 atoms): 585 s on 16 vCPUs (AMD EPYC).", "rev-vdW-DF2 search for a saddle and its ends in our DFT code, with the learned potential PET-MAD choosing the steps, 2 runs (84 atoms): 300 to 612 s each on 16 vCPUs (AMD EPYC, Intel Xeon).", "rev-vdW-DF2 relaxation of a slab in our DFT code (80 atoms): 40 s on 16 vCPUs (Intel Xeon).", "rev-vdW-DF2 single point on a slab in our DFT code, with a search for lower electronic states, 3 runs (80 to 84 atoms): 25 to 313 s each on 16 vCPUs (AMD EPYC, Intel Xeon).", "r²SCAN+rVV10 single point on a slab in our DFT code, with a search for lower electronic states, 2 runs (80 to 84 atoms): 107 to 243 s each on 16 vCPUs (AMD EPYC, Intel Xeon).", "optB88-vdW single point on a slab in our DFT code, with a search for lower electronic states, 2 runs (80 to 84 atoms): 36 to 48 s each on 16 vCPUs (AMD EPYC, Intel Xeon).", "RPBE single point on a slab in our DFT code, with a search for lower electronic states, 2 runs (80 to 84 atoms): 28 to 64 s each on 16 vCPUs (AMD EPYC, Intel Xeon).", "searches for saddles and their ends with a learned potential, and not DFT (84 atoms): 24 s on one shared H100.", "rev-vdW-DF2 force constants of an adsorbate by finite differences in our DFT code (84 atoms): 560 s on 16 vCPUs (Intel Xeon)."]}